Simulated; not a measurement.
{"formula": "Cu2ZnSnS4", "space_group": "I-4", "property": "point defect", "of": {"defect": "interstitial H"}, "method": {"name": "r²SCAN supercell at one k-point, searched from several starting structures in PBEsol, corrected for its size, and set against HSE06's band edges", "program": "VASP 6.6.1, with our DFT code for the band edges and the permittivity, and pydefect 0.10.1 for the correction", "known_error": "Hydrogen's levels were 0.07 eV from measured ones on average in eight semiconductors; formation energies were 0.5 eV off for Schottky and Frenkel pairs, nearly all in halides, and a like calculation of neutral oxygen vacancies was 0.8 eV off."}, "notes": ["H₂ is taken as no richer than at 1000 K and 1 bar, and all else is at 0 K. Steam and hydrogen's other gaseous compounds are counted only as solids at 0 K, so in a crystal that hydrogen reduces easily the true formation energy is higher.", "Only its likeliest places were calculated, so a lower one may have been missed. Only the nearest neighbours are listed, so longer bonds may be left out.", "The remaining notes are on the crystal's structure and ground state.", "r²SCAN puts Cu's and Ag's filled d levels too high, so such a compound's gap is typically 0.6 to 1.1 eV too narrow, and can close."], "caution": "Some of these results are doubtful; see the notes after them.", "values": {"host_band_gap_eV": 1.31, "stable_charges": [1, -1], "further_charges_may_be_stable": true, "transition_levels": [{"charges": "+1/-1", "above_valence_band_eV": 1.1, "below_conduction_band_eV": 0.21}], "formation_energy_with_fermi_level_at_valence_band_top_eV": {"+1": 0.9, "-1": 3.09}, "formation_energy_with_fermi_level_in_mid_gap_eV": 1.55, "growth_for_these_energies": {"favours_the_defect": "most", "chemical_potentials_from_elements_at_0_K_eV": {"H": -0.71}, "in_equilibrium_with": ["H₂ gas at 1000 K and 1 bar"]}}, "structure": {"cell": {"a": 5.414, "c": 10.823}, "sites": [["Cu", "2a", 0, 0, 0], ["Cu", "2c", 0, 0.5, 0.25], ["Zn", "2b", 0, 0, 0.5], ["Sn", "2d", 0, 0.5, 0.75], ["S", "8g", 0.2422, 0.2642, 0.3791]], "relaxed_in": "r²SCAN", "starting_structure": "a measured one from the Crystallography Open Database"}, "ground_state": {"method": "r²SCAN", "program": "our DFT code", "energy_above_hull_meV_per_atom": 2, "magnetic_order": "none"}, "notes_on_the_results": {"notes": ["Charges from +1 to −1 were calculated, in a supercell of 48 atoms whose images lie 10.1 Å apart. There, at one mean-value k-point, away from Γ, VASP relaxed eleven defect structures with PBEsol, and then, with r²SCAN, the best at each charge that the defect held. A relaxation stops, often at its first step in the second functional, once it is predicted to gain under 4 meV more in the first or 8 meV in the second, and that gain is counted. One that runs out of steps may have up to 50 meV left. The size correction (after Kumagai and Oba) uses a static permittivity of 10.8 to 11.3 by axis, from our DFT code's perturbation theory with r²SCAN. That functional gives this crystal a direct gap of only 0.48 eV, so the permittivity is a rough one, from a coarse k-mesh that avoids the points of high symmetry.", "Aligned by the mean electrostatic potential, HSE06's valence-band top lies 0.68 eV below r²SCAN's, and its conduction-band bottom 0.13 eV above r²SCAN's, whose gap is 0.49 eV with the supercell's settings. These values leave out spin–orbit coupling, which hardly changes the ground state's gap. Unless it is said below, a deep level stays put while those edges move, so its depth changes by that edge's shift.", "The level (+1/−1) is where those two charges cross, but the charge 0 may be stable between them, since the search for a trapped electron found only one that has at most a quarter of its orbital on any one atom, and whose depth this method can't give. The charge of −1 may not be stable at all, since the state at a charge of 0 may lie lower.", "At a charge of +1, it has 1 S at 1.41 Å, and one Cu atom has moved 0.7 Å away from it. At a charge of −1, it has 1 Sn at 1.78 Å.", "These further numbers aren't settled. By r²SCAN's own states, at +1, 0 and −1, (+1/0) lies 0.16 eV inside the conduction band. A carrier in a wide orbital is counted from its band edge there, and moves with it from r²SCAN to HSE06. The energy of an electron in a wide orbital depends on the cell. At its one k-point, the perfect crystal's lowest empty level lies 0.62 eV above the conduction-band bottom. At a charge of 0 the search for a trapped electron found one that is bound by 0.13 eV, but only 22% of it lies on its leading atom. The distortion that traps the electron costs 0.36 eV, so that its light would peak at 0.83 eV."]}, "run_times": {"this_property": ["Our DFT code, HSE06 single point with band energies (8 atoms, 5×5×5 k-mesh, bands at 1 k-point): 61 s on 16 vCPUs (AMD EPYC).", "Our DFT code, r²SCAN single point with band energies (8 atoms, 128 k-points, bands at 4 k-points): 10 s on 4 vCPUs (AMD EPYC).", "Our DFT code, r²SCAN DFPT permittivity and Born charges with their ground state (8 atoms, 4×4×4 k-mesh): 4.4 min on 4 vCPUs (AMD EPYC).", "Our DFT code, r²SCAN DFPT Γ-point phonons with their ground state (8 atoms, 4×4×4 k-mesh): 4.3 min on 16 vCPUs (AMD EPYC).", "pydefect, finite-size charge corrections, 14 runs: 1 to 3 s each on 4 vCPUs, summing to 35 s.", "Its runs, timed or not, include those on the perfect crystal, and any on an element, but not those behind its hull of competing phases."]}}